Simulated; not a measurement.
{"formula": "Mg23Ga6", "space_group": "Fm-3m", "property": "plasma frequency and Fermi velocity", "method": {"name": "r²SCAN", "program": "The DFT code and BoltzTraP2 26.3.1", "known_error": "In our tests on 28 metals, its plasma frequencies missed the measured ones by 13% in the median and were mostly too high, most of all in the magnets Fe and FeSn, at 1.7 and 2.6 times the measured."}, "notes": ["BoltzTraP2 interpolated the bands from 1540 irreducible k-points. The sums over the Fermi surface are at 300 K, without spin–orbit coupling. The plasma frequency is Drude's, unscreened. All electrons are taken to have one mean free path λ, which isn't calculated. Correlations that make electrons heavier are left out."], "values": {"plasma_frequency_eV": 3.79, "rms_fermi_velocity_1e5_m_per_s": 5.7, "resistivity_times_mean_free_path_1e-16_ohm_m2": 21.1}, "structure": {"cell": {"a": 13.666}, "sites": [["Mg", "4a", 0, 0, 0], ["Mg", "8c", 0.25, 0.25, 0.25], ["Mg", "32f", 0.3795, 0.3795, 0.3795], ["Mg", "48h", 0, 0.173, 0.173], ["Ga", "24e", 0.268, 0, 0]], "relaxed_in": "r²SCAN", "starting_structure": "a calculated one from the Alexandria database"}, "ground_state": {"method": "r²SCAN", "program": "dft", "energy_above_hull_meV_per_atom": 58, "magnetic_order": "none"}, "notes_on_the_results": {"notes": ["On their own k-mesh, these sums have 0.37 states per eV and atom at the Fermi level."]}, "run_times": {"this_property": ["r²SCAN single point with band energies, 14 runs (29 atoms, 4×4×4 k-mesh): from 15 s (bands at 10 k-points) to 3.2 min (bands at 320 k-points) on 16 vCPUs (Intel Xeon), summing to 21 min.", "BoltzTraP2, band interpolation and Boltzmann transport, 7 runs (29 atoms, 9 bands): from 3 s (10 irreducible k-points) to 37 s (1,540 irreducible k-points) on 4 vCPUs (AMD EPYC), summing to 74 s.", "Together these used 5.7 vCPU-hours."]}}